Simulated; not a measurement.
{"formula": "TlBS2", "space_group": "R-3m", "property": "Seebeck coefficient against doping and temperature", "of": {"carriers": "holes"}, "method": {"name": "Boltzmann equation at a constant relaxation time, on r²SCAN's bands with spin–orbit coupling", "program": "The DFT code and BoltzTraP2 26.3.1", "known_error": "In our only tests with gaps over 1 eV in r²SCAN, on three oxides and TiCoSb, whose gaps reach 2.2 eV, it fell short of all 14 measured coefficients, typically by a third."}, "notes": ["BoltzTraP2 interpolated the bands from 115 k-points that symmetry leaves distinct, and misses further points near the edges by about 2 meV.", "Each mass is that of one parabolic band with as many holes and the same conductivity or Seebeck coefficient.", "The values without an axis are for grains of all orientations side by side.", "While one sign of carrier conducts, the coefficient depends on how the relaxation time changes with energy, and not on its length. The second set of values has scattering in proportion to the density of states, which in doped crystals missed measurements by more, nearly always falling short, and sometimes had the wrong sign.", "Doping only moves the Fermi level in the static crystal's bands, which is crude at 10²¹ per cm³. Phonon drag and polarons are left out, and whether the crystal can be so doped or so heated isn't calculated.", "The remaining notes are on the crystal's structure and ground state.", "The gap in r²SCAN is typically 20 to 30% too narrow, by our tests."], "caution": "Some of these results are doubtful; see the notes after them.", "structure": {"cell": {"a": 10.01, "c": 17.75}, "sites": [["Tl", "18h", 0.1338, 0.8662, 0.0919], ["B", "18h", 0.1022, 0.8978, 0.2959], ["S", "18h", 0.1062, 0.8938, 0.7375], ["S", "18h", 0.1256, 0.8744, 0.4056]], "relaxed_in": "r²SCAN", "starting_structure": "a measured one from the Crystallography Open Database"}, "values": {"net_doping_per_cm3": [1e+18, 1e+19, 1e+20, 1e+21], "seebeck_coefficient_microvolt_per_K": {"300 K": [713, 514, 317, 124], "600 K": [768, 569, 371, 172], "900 K": [797, 598, 400, 201]}, "seebeck_coefficient_with_scattering_by_density_of_states_microvolt_per_K": {"300 K": [669, 471, 279, 118], "600 K": [753, 554, 357, 163], "900 K": [785, 587, 389, 191]}, "seebeck_coefficient_by_axis_microvolt_per_K": {"a": {"300 K": [717, 518, 321, 124], "600 K": [769, 571, 372, 173], "900 K": [798, 599, 401, 202]}, "c": {"300 K": [700, 501, 305, 123], "600 K": [762, 564, 366, 168], "900 K": [792, 594, 396, 196]}}, "conductivity_over_relaxation_time_1e18_per_ohm_m_s": {"300 K": [0.012, 0.12, 1.2, 9.8], "600 K": [0.0087, 0.087, 0.86, 7.8], "900 K": [0.007, 0.07, 0.69, 6.4]}, "conductivity_over_relaxation_time_by_axis_1e18_per_ohm_m_s": {"a": {"300 K": [0.013, 0.13, 1.3, 12], "600 K": [0.01, 0.1, 1.0, 9.1], "900 K": [0.0082, 0.082, 0.81, 7.6]}, "c": {"300 K": [0.0085, 0.084, 0.82, 6.4], "600 K": [0.0059, 0.059, 0.58, 5.2], "900 K": [0.0046, 0.046, 0.46, 4.2]}}, "fermi_level_below_the_valence_band_top_eV": {"300 K": [-0.16, -0.1, -0.04, 0.04], "600 K": [-0.36, -0.25, -0.13, 0.01], "900 K": [-0.59, -0.41, -0.23, -0.04]}, "conductivity_mass_in_electron_masses": {"300 K": [2.4, 2.4, 2.4, 2.9], "600 K": [3.2, 3.2, 3.3, 3.6], "900 K": [4.0, 4.0, 4.1, 4.4]}, "seebeck_mass_in_electron_masses": {"300 K": [5.5, 5.5, 5.4, 4.7], "600 K": [4.2, 4.2, 4.1, 3.8], "900 K": [3.5, 3.5, 3.5, 3.2]}, "highest_power_factor_over_relaxation_time_1e10_W_per_m_K2_s": {"300 K": 18, "600 K": 23, "900 K": 26}, "doping_at_that_power_factor_per_cm3": {"300 K": 5e+20, "600 K": 8e+20, "900 K": 1e+21}, "seebeck_coefficient_at_that_power_factor_microvolt_per_K": {"300 K": 184, "600 K": 189, "900 K": 201}, "gap_of_these_bands_eV": 1.98}, "ground_state": {"method": "r²SCAN", "program": "dft", "energy_above_hull_meV_per_atom": 0, "magnetic_order": "none"}, "notes_on_the_results": {"notes": ["The bands have a gap of 1.98 eV, against a gap of 2.09 eV without spin–orbit coupling.", "Within 0.3 eV of their top, the valence bands have maxima at a point near k = (0, 0.42, 0.4) (6 valleys), at a point near k = (0.23, 0.23, 0) (one valley, 0.08 eV lower), at a point near k = (0.17, 0.48, 0.13) (12 valleys, 0.21 eV lower) and at a point near k = (0, 0.5, 0.31) (6 valleys, 0.29 eV lower). Here k is in the reciprocal axes of the conventional cell. Valleys with a barrier of under 15 meV between them count as one.", "The highest power factor is sought among the dopings of 10¹⁷ to 10²¹ per cm³ that give the coefficient the carriers' own sign, and leave the Fermi level within 0.5 eV of the gap. At 900 K it is still rising at one of those limits."]}, "run_times": {"this_property": ["r²SCAN+SOC single point with band energies, 3 runs (24 atoms, 3×3×3 k-mesh): from 11 s (bands at 14 k-points) to 65 s (bands at 41 k-points) on 16 vCPUs, summing to 2.1 min.", "BoltzTraP2, band interpolation and Boltzmann transport (24 atoms, 17 bands, 115 irreducible k-points): 3 s on 4 vCPUs (AMD EPYC).", "BoltzTraP2, band interpolation and search for valleys (24 atoms, 17 bands, 115 irreducible k-points): 2 s on 4 vCPUs (AMD EPYC).", "Together these used 34 vCPU-minutes."]}}